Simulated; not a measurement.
{"formula": "Ca2MnO3", "space_group": "P-3m1", "property": "effective masses", "method": {"name": "r²SCAN+U without spin–orbit coupling or phonons, as the bare bands' conductivity masses, averaged over each edge's carriers at 300 K", "program": "The DFT code and BoltzTraP2 26.3.1"}, "notes": ["A carrier's mass is the harmonic mean over directions.", "The distance to the next band is the least at one k-point, among the states within 0.1 eV of the edge.", "The masses are averaged over magnetic domains.", "The moments are held in their order, which a real crystal may have lost at 300 K. Another order, even of nearly the same energy, can halve or double a heavy mass.", "The magnetic cell is 4 times as large as the crystal's primitive cell. That folds the bands, so the next band can be the same one, brought from another wavevector.", "These masses can depend strongly on the U, and with the same U two codes differed by a quarter in one of our tests. Real carriers in such a crystal may hop as small polarons, which are left out.", "The remaining notes are on the crystal's structure and ground state.", "In our tests on oxides of divalent Mn or Ni, the gap in r²SCAN with a U was mostly too narrow, by up to 1.8 eV.", "r²SCAN+U can choose the wrong magnetic order, or give one to a crystal that really has none."], "caution": "Some of these results are doubtful; see the notes after them.", "values": {"electron_mass_mₑ": 0.85, "electron_masses_by_direction_mₑ": {"in the ab plane": 0.81, "along c": 0.95}, "electron_density_of_states_mass_mₑ": 1.6, "effective_density_of_conduction_states_at_300_K_per_cm3": 5e+19, "distance_to_the_next_conduction_band_of_its_spin_eV": 0.0, "hole_mass_mₑ": 13, "hole_masses_by_direction_mₑ": {"in the ab plane": 12, "along c": 18}, "hole_density_of_states_mass_mₑ": 17, "effective_density_of_valence_states_at_300_K_per_cm3": 1.7e+21, "distance_to_the_next_valence_band_of_its_spin_eV": 0.0}, "structure": {"cell": {"a": 3.316, "c": 8.039}, "sites": [["Ca", "2d", "1/3", "2/3", 0.3256], ["Mn", "1a", 0, 0, 0], ["O", "1b", 0, 0, 0.5], ["O", "2d", "1/3", "2/3", 0.8456]], "relaxed_in": "r²SCAN+U (U = 1.7 eV on Mn)", "starting_structure": "a calculated one from the Open Quantum Materials Database"}, "ground_state": {"method": "r²SCAN+U", "program": "dft", "energy_above_hull_meV_per_atom": 20, "magnetic_order": "antiferromagnetic"}, "notes_on_the_results": {"notes": ["Two bands of one spin meet at the conduction bottom.", "The remaining notes are on the crystal's structure and ground state.", "In its magnetic order, a distortion shifts atoms by up to 0.02 Å, which is averaged out in the structure that is given."], "on_the_method": {"known_error": "We have no test on magnets or on bands as narrow as its holes', whose masses depend strongly on the functional and the U, and whose real carriers often hop as small polarons."}}, "run_times": {"this_property": ["r²SCAN+U single point with band energies, 6 runs (24 atoms, 144 k-points, spin-polarised): from 44 s (bands at 57 k-points) to 1.8 min (bands at 320 k-points) on 16 vCPUs (AMD EPYC), summing to 7.5 min.", "BoltzTraP2, band interpolation and Boltzmann transport (24 atoms, 14 bands, 652 irreducible k-points): 27 s on 4 vCPUs (AMD EPYC).", "Together these used 2.0 vCPU-hours."]}}